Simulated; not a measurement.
{"formula": "CsAgHfTe3", "space_group": "P2_1/m", "property": "point defect", "of": {"defect": "Cs vacancy"}, "method": {"name": "r²SCAN+rVV10 supercell at one k-point, searched from several starting structures in PBEsol, corrected for its size, and set against HSE06's band edges", "program": "VASP 6.6.1, with our DFT code for the band edges and the permittivity, and pydefect 0.10.1 for the correction"}, "notes": ["Charges from +1 to −1 were calculated, in a supercell of 48 atoms whose images lie 11.3 Å apart. There, at one mean-value k-point, away from Γ, VASP relaxed five defect structures with PBEsol, and then, with r²SCAN+rVV10, the best at each charge that the defect held. A relaxation stops, often at its first step in the second functional, once it is predicted to gain under 4 meV more in the first or 8 meV in the second, and that gain is counted. One that runs out of steps may have up to 50 meV left. The size correction (after Kumagai and Oba) uses a static permittivity of 8 to 24 by axis, from our DFT code's perturbation theory with r²SCAN. That functional gives this crystal a direct gap of only 0.49 eV, so the permittivity is a rough one, from a coarse k-mesh that avoids the points of high symmetry.", "The remaining notes are on the crystal's structure and ground state.", "r²SCAN+rVV10 puts Cu's and Ag's filled d levels too high, so such a compound's gap is typically 0.6 to 1.1 eV too narrow, and can close.", "With spin–orbit coupling a gap in r²SCAN+rVV10 is usually too narrow, so it needn't be nearer the real one than the gap without."], "structure": {"cell": {"a": 9.495, "b": 4.231, "c": 10.968, "beta": 113.51}, "sites": [["Cs", "2e", 0.2496, 0.25, 0.2774], ["Ag", "2e", 0.0723, 0.25, 0.6004], ["Hf", "2e", 0.6935, 0.25, 0.1632], ["Te", "2e", 0.1119, 0.25, 0.8663], ["Te", "2e", 0.5338, 0.25, 0.8705], ["Te", "2e", 0.7472, 0.25, 0.4348]], "relaxed_in": "r²SCAN+rVV10", "starting_structure": "a calculated one, made by putting other elements into a structure from the Materials Project or the Crystallography Open Database and relaxing it with the learned potential PET-OMat"}, "values": {"host_band_gap_eV": 0.77, "stable_charges": [0, -1], "transition_levels": [{"charges": "0/-1", "above_valence_band_eV": 0.03, "below_conduction_band_eV": 0.74, "kind": "shallow acceptor"}], "formation_energy_with_fermi_level_at_valence_band_top_eV": {"0": 0.39, "-1": 0.42}, "formation_energy_with_fermi_level_in_mid_gap_eV": 0.04, "growth_for_these_energies": {"favours_the_defect": "most", "chemical_potentials_from_elements_at_0_K_eV": {"Cs": -2.51}, "in_equilibrium_with": ["solid HfTe₂ from the Materials Project", "solid HfTe₅ from the Materials Project", "solid CsAg₅Te₃ from the Materials Project"]}, "opposite_growth": {"chemical_potentials_from_elements_at_0_K_eV": {"Cs": -1.78}, "in_equilibrium_with": ["elemental Ag", "solid Cs₂HfTe₃ from Alexandria"], "adds_to_formation_energy_eV": 0.73}}, "ground_state": {"method": "r²SCAN+rVV10", "program": "our DFT code", "energy_above_hull_meV_per_atom": 0, "magnetic_order": "none"}, "notes_on_the_results": {"notes": ["Aligned by the mean electrostatic potential, HSE06's valence-band top lies 0.19 eV below r²SCAN+rVV10's, and its conduction-band bottom 0.15 eV above r²SCAN+rVV10's, whose gap is 0.43 eV with the supercell's settings. These values leave out spin–orbit coupling, which narrows the ground state's gap by 0.13 eV. Unless it is said below, a deep level stays put while those edges move, so its depth changes by that edge's shift.", "The level (0/−1) is shallow: no deeper state of its hole was found by a search that began in PBEsol, and a hydrogen-like model with a calculated band mass of 0.41 free-electron masses binds it by roughly 0.031 eV.", "At a charge of −1, its 8 nearest Te (at first 3.74 to 4.34 Å away) move by under 0.05 Å on average, its 2 nearest Cs (at first 4.23 Å away) move about 0.2 Å inwards, and its 3 nearest Ag (at first 4.35 to 4.49 Å away) move about 0.05 Å outwards.", "With the Fermi level less than 0.35 eV below the conduction-band bottom its energy is below zero, so it would form until it had pushed the Fermi level back."], "on_the_method": {"known_error": "This sort of defect wasn't checked systematically, but donors' levels deeper than 0.1 eV were 0.4 eV from measured ones on average, and anion vacancies' 0.6 eV; formation energies were 0.5 eV off for Schottky and Frenkel pairs, nearly all in halides, and a like calculation of neutral oxygen vacancies was 0.8 eV off."}}, "run_times": {"this_property": ["Our DFT code, r²SCAN single point (12 atoms, 24 k-points): 13 s on 4 vCPUs (Intel Xeon).", "Our DFT code, r²SCAN single point (12 atoms, 120 k-points): 12 s on 16 vCPUs (Intel Xeon).", "Our DFT code, r²SCAN single point with band energies (12 atoms, 60 k-points, bands at 118 k-points): 37 s on 16 vCPUs (Intel Xeon).", "Our DFT code, r²SCAN single point with band energies, 2 runs (12 atoms): 26 s (48 k-points, bands at 4 k-points) and 41 s (60 k-points, bands at 21 k-points) on 4 vCPUs (Intel Xeon).", "Our DFT code, HSE06 single point, 2 runs (12 atoms, 48 k-points): 2.1 to 2.3 min each on 32 vCPUs (Intel Xeon).", "Our DFT code, r²SCAN DFPT permittivity and Born charges with their ground state (12 atoms, 30 k-points): 3.0 min on 16 vCPUs (AMD EPYC).", "Our DFT code, r²SCAN DFPT Γ-point phonons with their ground state (12 atoms, 30 k-points): 29 min on 16 vCPUs (Intel Xeon).", "pydefect, finite-size charge corrections, 4 runs: 2 to 3 s each on 4 vCPUs (Intel Xeon), summing to 9 s.", "Its runs, timed or not, include those on the perfect crystal, and any on an element, but not those behind its hull of competing phases."]}}